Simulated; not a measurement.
{"series": "Ions by the loss of AsH3 from B(AsH3)X, in the gas", "what_changes": "the ligand X", "about": "These values are gathered from the members' own records, and the series may have further members that aren't given here. A pair of members is compared in the methods that have both. The methods disagree on it if two put it in opposite orders, each by more than any stated margin, and it's otherwise too close to tell if one is within that margin. Signs are counted likewise. A percentage is null where the mean size is within the margin. Agreement between methods doesn't show that they're right.", "quantities": [{"quantity": "the threshold at 0 K of dissociative ionisation, in eV", "methods_and_checks": ["A threshold is the least energy that an electron has to bring for the parts at rest, with no barrier or resonance calculated, and a negative one means that the step gives out energy. Single points in PySCF, in a triple-zeta basis with diffuse functions (quadruple zeta for CCSD(T)), on ωB97X-D3(BJ) structures, with a shared spin–orbit shift and, unless the value is vertical, zero-point energy. A member may never have been made. Each ion has the lowest form that any start reached. Other isomers weren't searched for, and may lie lower. The check that follows covers only the members that are marked as within it. On 16 measured thresholds of dissociative ionisation (of halomethanes, three hydrides and three carbonyls), ωB97M-V is off by a mean of 0.25 eV (2.1%), which passes the limit of 3% that was set beforehand, as do its trends."], "members": [{"member": "e⁻ + BH(AsH3) → BH⁺ + AsH3 + 2 e⁻ (X = H)", "note": "The methods disagree on the spin of BH(AsH3): the singlet is lower in ωB97M-V, by up to 0.08 eV. The relaxed BH(AsH3) is taken as the triplet in every method. One start of BH(AsH3) rearranged or fell apart, and ended 3.5 eV lower in the search's def2-SVP. The values are for the intact form.", "ωB97M-V": 9.9, "PBE0-D3(BJ)": 10.36, "r²SCAN-D4": 10.4, "B2GP-PLYP-D3(BJ)": 9.91, "CCSD(T)": 9.96}, {"member": "e⁻ + BMe(AsH3) → BMe⁺ + AsH3 + 2 e⁻ (X = Me)", "note": "The methods disagree on the spin of BMe(AsH3): the triplet is lower in PBE0-D3(BJ) and r²SCAN-D4, by up to 0.18 eV. The relaxed BMe(AsH3) is taken as the singlet in every method.", "ωB97M-V": 8.8, "PBE0-D3(BJ)": 8.7, "r²SCAN-D4": 8.53, "B2GP-PLYP-D3(BJ)": 8.68, "CCSD(T)": 8.87}, {"member": "e⁻ + BCl(AsH3) → BCl⁺ + AsH3 + 2 e⁻ (X = Cl)", "note": "BCl(AsH3) has its AsH3 only loosely held, 3.1 Å from B at the nearest, with no true bond.", "ωB97M-V": 9.96, "PBE0-D3(BJ)": 9.8, "r²SCAN-D4": 9.62, "B2GP-PLYP-D3(BJ)": 9.79, "CCSD(T)": 10.0}], "agreement": {"margin": 0.05, "all methods": {"on_each_member's_sign": {"agree": 3, "disagree": 0}, "on_each_pair's_order": {"agree": 2, "disagree": 1}}, "PBE0-D3(BJ) against ωB97M-V": {"on_each_member's_sign": {"agree": 3, "disagree": 0}, "on_each_pair's_order": {"agree": 2, "disagree": 1}, "mean_difference": 0.0667, "mean_absolute_difference_as_percent_of_the_mean_size": 2.5, "mean_absolute_difference_in_changes_between_members_as_percent_of_their_mean_size": 53.4}, "r²SCAN-D4 against ωB97M-V": {"on_each_member's_sign": {"agree": 3, "disagree": 0}, "on_each_pair's_order": {"agree": 2, "disagree": 1}, "mean_difference": -0.0367, "mean_absolute_difference_as_percent_of_the_mean_size": 3.9, "mean_absolute_difference_in_changes_between_members_as_percent_of_their_mean_size": 72.4}, "B2GP-PLYP-D3(BJ) against ωB97M-V": {"on_each_member's_sign": {"agree": 3, "disagree": 0}, "on_each_pair's_order": {"agree": 2, "disagree": 1}, "mean_difference": -0.0933, "mean_absolute_difference_as_percent_of_the_mean_size": 1.0, "mean_absolute_difference_in_changes_between_members_as_percent_of_their_mean_size": 15.5}, "CCSD(T) against ωB97M-V": {"on_each_member's_sign": {"agree": 3, "disagree": 0}, "on_each_pair's_order": {"agree": 2, "disagree": 0, "too_close_to_tell": 1}, "mean_difference": 0.0567, "mean_absolute_difference_as_percent_of_the_mean_size": 0.6, "mean_absolute_difference_in_changes_between_members_as_percent_of_their_mean_size": 2.6}}}, {"quantity": "the threshold at 0 K of dissociative attachment, with the electron on what remains, in eV", "methods_and_checks": ["A threshold is the least energy that an electron has to bring for the parts at rest, with no barrier or resonance calculated, and a negative one means that the step gives out energy. Single points in PySCF, in a triple-zeta basis with diffuse functions (quadruple zeta for CCSD(T)), on ωB97X-D3(BJ) structures, with a shared spin–orbit shift and, unless the value is vertical, zero-point energy. A member may never have been made. Each ion has the lowest form that any start reached. Other isomers weren't searched for, and may lie lower. Thresholds of attachment aren't checked against measurements."], "members": [{"member": "e⁻ + BH(AsH3) → BH⁻ + AsH3 (X = H)", "note": "The methods disagree on the spin of BH(AsH3): the singlet is lower in ωB97M-V, by up to 0.08 eV. The relaxed BH(AsH3) is taken as the triplet in every method. One start of BH(AsH3) rearranged or fell apart, and ended 3.5 eV lower in the search's def2-SVP. The values are for the intact form.", "ωB97M-V": 0.03, "PBE0-D3(BJ)": 0.45, "r²SCAN-D4": 0.52, "B2GP-PLYP-D3(BJ)": 0.25, "CCSD(T)": 0.08}, {"member": "e⁻ + BCl(AsH3) → BCl⁻ + AsH3 (X = Cl)", "note": "BCl(AsH3) has its AsH3 only loosely held, 3.1 Å from B at the nearest, with no true bond.", "ωB97M-V": 0.15, "PBE0-D3(BJ)": -0.03, "r²SCAN-D4": -0.12, "B2GP-PLYP-D3(BJ)": 0.11, "CCSD(T)": 0.13}], "agreement": {"margin": 0.05, "all methods": {"on_each_member's_sign": {"agree": 0, "disagree": 1, "too_close_to_tell": 1}, "on_each_pair's_order": {"agree": 0, "disagree": 1}}, "PBE0-D3(BJ) against ωB97M-V": {"on_each_member's_sign": {"agree": 0, "disagree": 0, "too_close_to_tell": 2}, "on_each_pair's_order": {"agree": 0, "disagree": 1}, "mean_difference": 0.12, "mean_absolute_difference_as_percent_of_the_mean_size": 333.3, "mean_absolute_difference_in_changes_between_members_as_percent_of_their_mean_size": 500.0}, "r²SCAN-D4 against ωB97M-V": {"on_each_member's_sign": {"agree": 0, "disagree": 1, "too_close_to_tell": 1}, "on_each_pair's_order": {"agree": 0, "disagree": 1}, "mean_difference": 0.11, "mean_absolute_difference_as_percent_of_the_mean_size": 422.2, "mean_absolute_difference_in_changes_between_members_as_percent_of_their_mean_size": 633.3}, "B2GP-PLYP-D3(BJ) against ωB97M-V": {"on_each_member's_sign": {"agree": 1, "disagree": 0, "too_close_to_tell": 1}, "on_each_pair's_order": {"agree": 0, "disagree": 1}, "mean_difference": 0.09, "mean_absolute_difference_as_percent_of_the_mean_size": 144.4, "mean_absolute_difference_in_changes_between_members_as_percent_of_their_mean_size": 216.7}, "CCSD(T) against ωB97M-V": {"on_each_member's_sign": {"agree": 1, "disagree": 0, "too_close_to_tell": 1}, "on_each_pair's_order": {"agree": 0, "disagree": 0, "too_close_to_tell": 1}, "mean_difference": 0.015, "mean_absolute_difference_as_percent_of_the_mean_size": 38.9, "mean_absolute_difference_in_changes_between_members_as_percent_of_their_mean_size": 58.3}}}]}